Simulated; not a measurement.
{"conductor": "Mo (bcc)", "grain_boundary": "asymmetric 52.2° boundary (3 -4 0)/(2 -11 10) (Σ75)", "guest": "H", "series": ["One H atom in each repeat of the asymmetric 52.2° boundary (3 -4 0)/(2 -11 10) (Σ75) of Mo (bcc)"], "method_of_the_energies": "Plane-wave PAW DFT in our DFT code, at 0 K, without vibrations or spin–orbit coupling. The periodic cell has 296 atoms, and two boundaries about 16 Å apart, which an inversion makes alike. r²SCAN relaxed its atoms (to 0.015 eV/Å, on a coarser mesh, and without the program's test for saddles) and its third vector. The energies are single points on a mesh of 14 k-points in the whole zone, in a single layer along the normal, with a Gaussian smearing of 0.15 eV extrapolated to none, and with the search for lower electronic states on. Those in PBEsol and RPBE are on r²SCAN's structures, scaled evenly to each method's own bulk volume. The plane waves fade out smoothly around 540 eV in r²SCAN, 510 eV in PBEsol and 510 eV in RPBE. The segregation energy is the cost of moving the guest to the boundary from the perfect crystal, so a negative one favours the boundary. In the perfect crystal the guest has the lowest of 2 forms that r²SCAN relaxed, in holes that a learned potential proposed or in an atom's place. That cell is fixed, and has 144 sites and 64 k-points. Any of the host's atoms that are gained or lost count at the bulk's energy. The clean boundary has the same cutoffs and k-points.", "method_of_the_resistance": "Landauer transmission at zero bias between two semi-infinite perfect crystals, from plane-wave PAW DFT in our DFT code, in r²SCAN, PBEsol and LAK (the meta-GGA of Lebeda, Aschebrock and Kümmel), all on one structure. The junction's potential comes from a slab of 437 atoms, with about 15 Å or more of each crystal, k-points that span 38 Å or more, a Gaussian smearing of 0.1 eV and no search for lower electronic states. Each crystal's potential comes from a bulk run of its own. The plane waves fade out smoothly around 540 eV in r²SCAN, 510 eV in PBEsol and 570 eV in LAK. The conductance per area, G, is averaged over the electrons' energies at 300 K, with the atoms at rest, and is summed over 32 inequivalent k-points in r²SCAN, on a fixed mesh of 10×6. With G₁ and G₂ the perfect crystals' ballistic conductances, the specific resistance is 1/G − (1/G₁ + 1/G₂)/2, a formula that takes the arriving electrons' directions to be randomised. 1 fΩ m² is 10⁻¹⁵ Ω m². The junction is one boundary of the periodic cell, cut midway to the next on each side, and not relaxed again. The program's second, refined self-consistent run was left out.", "structure_found_by": "The clean boundary is the lowest that r²SCAN relaxed after a search on learned potentials. The learned potential PET-MAD relaxed one H atom in each of 250 of the boundary's holes, which gave 210 unlike sites that lie within 4 Å of its plane and beside a disturbed atom. This series takes that potential's three lowest, and others spread evenly over its ranks. This one was number 148 from the lowest, and r²SCAN relaxed it, with no annealing. The guests repeat with the cell.", "tests": "For three lone O and C atoms at such boundaries in Ru and Cu, finer meshes at the boundary changed the segregation energy by at most 0.025 eV (2.5%). A finer sum over k-points, with 15 Å of each crystal in place of 11, changed the added resistance by at most 3% of itself. Thicker grains weren't tested with a guest. Without one, grains about 1.7 times as thick changed the resistance by 7% in MoSi2, by 4% in Cu and by under 2% in seven other conductors. On 15 ordered grain boundaries in 11 conductors, 25 Å of each crystal in the slab changed the resistance by at most 0.5%. As a second code, SIESTA with TBtrans repeated 21 of our smaller general boundaries and faults in PBEsol, on the same structures and by the same formula. Of those, 9 had guests, and all were drawn at random. Our DFT code's whole resistance differed from SIESTA's by a median 0.9%, and by at most 19%.", "lab_check": "We found no usable measurement of what a known amount of an impurity adds to a boundary's resistance. On elemental metals' clean boundaries this method missed its lab check, as in earlier studies, since real polycrystals resisted up to several times as much. These energies haven't been compared with measurements.", "geometry": {"chosen": "At random, from the boundaries with unlike planes on the two sides that fit a small periodic cell, are turned by over 15° and lie over 10° from a symmetric one, leaving out those near Σ3 to Σ11. It stands for a general boundary, but isn't a draw from a real film's.", "lower grain": {"plane": "(3 -4 0)", "along_x": "[0 0 -1]"}, "upper grain": {"plane": "(2 -11 10)", "along_x": "[-1 -2 -2]"}, "disorientation_deg": 52.2, "that_smallest_equivalent_rotation's_axis_from_the_boundary's_normal_deg": 90, "sigma": 75, "largest_strain_of_either_grain_in_the_plane_percent": 0.0, "r²SCAN_lattice_constants_A": [3.151, 3.151, 3.151]}, "guests_per_nm2": 0.67, "segregation_energy_eV": {"r²SCAN": -0.17, "PBEsol": -0.18, "RPBE": -0.17}, "resistance": {"r²SCAN": {"specific_resistance_fOhm_m2": 0.945, "conductance_per_fOhm_m2": 0.5573, "perfect_crystal's_ballistic_conductance_per_fOhm_m2": {"lower grain": 1.19, "upper grain": 1.17}, "percent_of_channels_reflected": {"lower grain": 53.0, "upper grain": 52.3}, "percent_that_must_reflect_for_want_of_a_channel_at_the_same_wavevector_of_this_cell": {"lower grain": 6.0, "upper grain": 4.0}, "change_in_the_resistance_on_every_other_k_point_percent": 0.0}, "PBEsol": {"specific_resistance_fOhm_m2": 0.907, "conductance_per_fOhm_m2": 0.5783, "perfect_crystal's_ballistic_conductance_per_fOhm_m2": {"lower grain": 1.22, "upper grain": 1.21}, "percent_of_channels_reflected": {"lower grain": 52.8, "upper grain": 52.1}, "percent_that_must_reflect_for_want_of_a_channel_at_the_same_wavevector_of_this_cell": {"lower grain": 5.0, "upper grain": 4.0}, "change_in_the_resistance_on_every_other_k_point_percent": 0.0}, "LAK": {"specific_resistance_fOhm_m2": 0.999, "conductance_per_fOhm_m2": 0.5322, "perfect_crystal's_ballistic_conductance_per_fOhm_m2": {"lower grain": 1.15, "upper grain": 1.13}, "percent_of_channels_reflected": {"lower grain": 53.5, "upper grain": 52.8}, "percent_that_must_reflect_for_want_of_a_channel_at_the_same_wavevector_of_this_cell": {"lower grain": 6.0, "upper grain": 4.0}, "change_in_the_resistance_on_every_other_k_point_percent": 0.2}}, "its_range_across_methods_as_percent_of_their_mean": 9.7, "resistivity_that_one_such_boundary_across_a_line_every_10_nm_would_add_uOhm_cm": {"r²SCAN": 9.45, "PBEsol": 9.07, "LAK": 9.99}, "the_clean_boundary": {"r²SCAN_energy_J_m2": 2.03, "specific_resistance_fOhm_m2": {"r²SCAN": 0.945, "PBEsol": 0.906, "LAK": 0.999}}, "added_resistance": {"fOhm_m2": {"r²SCAN": 0.001, "PBEsol": 0.0, "LAK": 0.0}, "as_percent_of_the_clean": {"r²SCAN": 0.1, "PBEsol": 0.1, "LAK": 0.0}, "agreement": "It's within our margin of 1.5% in every method.", "fOhm_m2_on_every_other_k_point": {"r²SCAN": 0.004, "PBEsol": 0.001, "LAK": 0.005}}, "the_boundary": {"about": "In r²SCAN, against the perfect crystal with as many atoms. An atom is disturbed if its dozen or so nearest neighbours lie, as a root mean square, over 0.27 Å from their places on either side. Those counts, the distances and the holes are of the host's atoms alone. A guest's neighbours reach to 1.25 times its shortest bond to another element, allowing for the atoms' sizes.", "guests": [{"height_over_the_boundary's_plane_A": 1.3, "neighbours_A": [["Mo", 1.82], ["Mo", 1.83], ["Mo", 1.84], ["Mo", 1.85]], "Voronoi_volume_A3": 9.2, "Bader_charge_e": -0.55}], "the_guest_in_the_bulk": {"sort": "an added atom", "neighbours_A": [["Mo", 1.83], ["Mo", 1.83], ["Mo", 1.83], ["Mo", 1.84]], "Voronoi_volume_A3": 8.8, "Bader_charge_e": -0.56}, "farthest_that_a_host_atom_moved_A": 0.12, "with_the_guests": {"repeat's_area_A2": 148.9, "excess_volume_A3_per_A2": 0.25, "disturbed_atoms_per_nm2": 31.6, "thickness_of_their_layer_A": 5.2, "change_in_pairs_within_3.8_A_per_nm2": {"Mo–Mo": -8.1}, "shortest_distances_A": {"Mo–Mo": {"here": 2.39, "in_the_bulk": 2.73}}, "roomiest_hole's_distance_to_its_atoms_A": {"here": 2.25, "in_the_bulk": 1.76}}, "clean": {"repeat's_area_A2": 148.9, "excess_volume_A3_per_A2": 0.23, "disturbed_atoms_per_nm2": 31.6, "thickness_of_their_layer_A": 5.2, "change_in_pairs_within_3.8_A_per_nm2": {"Mo–Mo": -7.4}, "shortest_distances_A": {"Mo–Mo": {"here": 2.39, "in_the_bulk": 2.73}}, "roomiest_hole's_distance_to_its_atoms_A": {"here": 2.23, "in_the_bulk": 1.76}}}, "structure": {"repeat_in_the_plane_A": [[9.4523, 0.0, 0.0], [-3.1508, 15.7539, 0.0]], "lower_crystal": {"fills_the_heights_below_A": -0.158, "vectors_A": [[-3.1508, 0.0, 0.0], [0.0, -15.7539, 0.0], [1.5754, -2.2055, 0.3151]], "atoms_A": [["Mo", 4.726, 7.877, 0.0]]}, "atoms_between_A": [["Mo", 4.726, 7.879, -0.005], ["Mo", -1.575, 7.877, 0.0], ["Mo", 1.575, 7.875, 0.005], ["Mo", 6.327, 5.671, 0.302], ["Mo", 3.179, 5.675, 0.302], ["Mo", 0.03, 5.671, 0.31], ["Mo", 1.614, 3.465, 0.609], ["Mo", 4.762, 3.465, 0.613], ["Mo", 7.913, 3.463, 0.619], ["Mo", 3.171, 1.252, 0.93], ["Mo", 6.312, 1.252, 0.934], ["Mo", 0.013, 1.251, 0.935], ["Mo", -1.593, 14.809, 1.268], ["Mo", 4.701, 14.811, 1.274], ["Mo", 1.554, 14.81, 1.283], ["Mo", 6.256, 12.621, 1.586], ["Mo", -0.043, 12.624, 1.588], ["Mo", 3.103, 12.614, 1.601], ["Mo", -1.62, 10.403, 1.887], ["Mo", 4.684, 10.406, 1.901], ["Mo", 1.538, 10.404, 1.907], ["Mo", 0.005, 8.179, 2.203], ["Mo", 6.288, 8.177, 2.204], ["Mo", 3.151, 8.179, 2.217], ["Mo", 7.919, 5.98, 2.525], ["Mo", 4.763, 5.99, 2.528], ["Mo", 1.617, 5.974, 2.533], ["Mo", 3.212, 3.804, 2.798], ["Mo", 6.362, 3.803, 2.805], ["Mo", 0.059, 3.796, 2.809], ["Mo", 1.62, 1.566, 3.09], ["Mo", 4.769, 1.564, 3.115], ["Mo", 7.906, 1.555, 3.119], ["Mo", 6.253, 15.109, 3.496], ["Mo", -0.042, 15.108, 3.517], ["Mo", 3.095, 15.111, 3.529], ["Mo", -1.657, 12.945, 3.792], ["Mo", 4.641, 12.962, 3.807], ["Mo", 1.489, 12.974, 3.834], ["Mo", -0.085, 10.751, 4.05], ["Mo", 6.212, 10.748, 4.065], ["Mo", 3.068, 10.715, 4.091], ["Mo", -1.607, 8.472, 4.338], ["Mo", 1.607, 8.451, 4.404], ["Mo", 4.702, 8.486, 4.422], ["Mo", 6.393, 6.253, 4.78], ["Mo", 3.237, 6.274, 4.784], ["Mo", 0.087, 6.244, 4.808], ["Mo", 4.863, 4.126, 5.007], ["Mo", 1.715, 4.096, 5.027], ["Mo", 8.016, 4.109, 5.028], ["Mo", 0.134, 1.88, 5.169], ["Mo", 3.279, 1.893, 5.182], ["Mo", 6.409, 1.897, 5.208], ["Mo", -1.73, 15.41, 5.723], ["Mo", 4.51, 15.371, 5.857], ["Mo", 1.385, 15.387, 6.045], ["Mo", 2.912, 13.225, 6.099], ["Mo", 6.105, 13.317, 6.099], ["Mo", -0.234, 13.256, 6.128], ["Mo", 1.393, 11.004, 6.191], ["Mo", 4.561, 11.1, 6.205], ["Mo", -1.781, 11.07, 6.205], ["Mo", -0.102, 8.788, 6.323], ["Mo", 6.262, 8.748, 6.441], ["Mo", 3.186, 8.727, 6.648], ["Mo", 4.957, 6.558, 7.127], ["Mo", -1.318, 6.582, 7.205], ["Mo", 8.212, 1.908, 7.221], ["Mo", 3.466, 4.303, 7.224], ["Mo", 1.805, 6.392, 7.233], ["Mo", 0.291, 4.178, 7.257], ["Mo", 1.976, 1.907, 7.27], ["Mo", 6.648, 4.411, 7.291], ["Mo", 5.116, 2.19, 7.334], ["Mo", 1.073, 8.807, 8.4], ["Mo", 2.696, 11.004, 8.42], ["Mo", -1.633, 9.43, 8.442], ["Mo", 5.228, 10.149, 8.458], ["Mo", -0.126, 11.638, 8.475], ["Mo", 4.221, 13.239, 8.488], ["Mo", 6.768, 12.391, 8.508], ["Mo", 1.494, 14.022, 8.534], ["Mo", -1.154, 14.688, 8.585], ["Mo", 5.684, 15.41, 8.728], ["Mo", 6.177, 0.348, 8.952], ["H", 1.52, 12.27, 9.03], ["Mo", 3.466, 1.041, 9.217], ["Mo", 0.71, 1.924, 9.404], ["Mo", 7.56, 2.727, 9.457], ["Mo", 2.288, 4.114, 9.544], ["Mo", 4.94, 3.398, 9.57], ["Mo", -0.323, 4.922, 9.66], ["Mo", 3.929, 6.3, 9.706], ["Mo", 6.505, 5.626, 9.71], ["Mo", 1.379, 6.966, 10.105], ["Mo", -1.212, 7.715, 10.212], ["Mo", 5.612, 8.42, 10.255], ["Mo", 3.06, 9.212, 10.411], ["Mo", 0.422, 10.001, 10.6], ["Mo", 7.251, 10.716, 10.648], ["Mo", 4.633, 11.457, 10.682], ["Mo", 2.01, 12.214, 10.806], ["Mo", -0.657, 12.949, 10.81], ["Mo", 6.18, 13.677, 10.871], ["Mo", 3.551, 14.406, 10.966], ["Mo", 0.894, 15.098, 11.102], ["Mo", 1.389, 0.083, 11.237], ["Mo", 8.19, 0.816, 11.351], ["Mo", 5.561, 1.548, 11.467], ["Mo", 2.916, 2.285, 11.599], ["Mo", 0.282, 3.045, 11.714], ["Mo", 7.106, 3.779, 11.803], ["Mo", 4.474, 4.518, 11.872], ["Mo", 1.875, 5.231, 11.997], ["Mo", -0.759, 5.964, 12.131], ["Mo", 6.082, 6.694, 12.208], ["Mo", 3.489, 7.439, 12.331], ["Mo", 0.877, 8.18, 12.485], ["Mo", -1.749, 8.921, 12.582], ["Mo", 5.109, 9.657, 12.676], ["Mo", 2.51, 10.403, 12.786], ["Mo", -0.132, 11.158, 12.886], ["Mo", 6.691, 11.897, 12.961], ["Mo", 4.072, 12.621, 13.05], ["Mo", 1.433, 13.353, 13.154], ["Mo", -1.209, 14.087, 13.243], ["Mo", 5.606, 14.809, 13.343], ["Mo", 2.968, 15.535, 13.454], ["Mo", 3.485, 0.516, 13.566], ["Mo", 0.841, 1.244, 13.675], ["Mo", 7.656, 1.977, 13.783], ["Mo", 5.031, 2.714, 13.891], ["Mo", 2.409, 3.451, 13.995], ["Mo", -0.221, 4.186, 14.103], ["Mo", 6.602, 4.921, 14.209], ["Mo", 3.994, 5.658, 14.308], ["Mo", 1.382, 6.394, 14.43], ["Mo", -1.242, 7.131, 14.54], ["Mo", 5.596, 7.872, 14.647], ["Mo", 2.993, 8.614, 14.758], ["Mo", 0.371, 9.357, 14.867], ["Mo", 7.196, 10.096, 14.973], ["Mo", 4.582, 10.834, 15.074], ["Mo", 1.959, 11.571, 15.177], ["Mo", -0.673, 12.306, 15.276], ["Mo", 6.15, 13.037, 15.377], ["Mo", 3.517, 13.769, 15.478], ["Mo", 0.881, 14.499, 15.582], ["Mo", -1.756, 15.226, 15.687]], "upper_crystal": {"fills_the_heights_above_A": 15.74, "vectors_A": [[-9.4523, 0.0, 0.0], [3.1508, -15.7539, 0.0], [-2.6256, 0.7352, 0.105]], "atoms_A": [["Mo", 1.395, -0.528, 15.687]]}}, "run_times": ["relaxations of the guest in the boundary's holes, on the learned potential PET-MAD (296 atoms): 1,130 s on 32 vCPUs (AMD EPYC).", "r²SCAN relaxation of the boundary with its guest, in our DFT code (296 atoms): 427 s on 32 vCPUs (AMD EPYC).", "r²SCAN single points of the grains' perfect crystals, in our DFT code, 2 runs (1 atoms): 7 to 11 s each on one H200.", "r²SCAN relaxation of the clean boundary, in our DFT code (294 atoms): 13 s on one H200.", "relaxations of the guest in the perfect crystal's holes, on the learned potential PET-MAD (145 atoms): 51 s on 32 vCPUs (Intel Xeon).", "r²SCAN relaxation of the guest in the perfect crystal, in our DFT code, 2 runs (144 to 145 atoms): 21 to 32 s each on one H200.", "r²SCAN single point of the perfect supercell, in our DFT code, 2 runs (144 atoms): 8 to 79 s each on one H200.", "r²SCAN single point of the guest in the perfect crystal, in our DFT code (145 atoms): 84 s on one H200.", "PBEsol relaxation of the bulk, in our DFT code (1 atoms): 7 s on 16 vCPUs (AMD EPYC).", "PBEsol single point of the guest in the perfect crystal, in our DFT code (145 atoms): 65 s on one H200.", "PBEsol single point of the perfect supercell, in our DFT code (144 atoms): 38 s on one H200.", "RPBE relaxation of the bulk, in our DFT code (1 atoms): 9 s on 16 vCPUs (AMD EPYC).", "RPBE single point of the guest in the perfect crystal, in our DFT code (145 atoms): 60 s on one H200.", "RPBE single point of the perfect supercell, in our DFT code (144 atoms): 38 s on one H200.", "r²SCAN single point of the bicrystal with its guests, in our DFT code (296 atoms): 167 s on one H100.", "PBEsol single point of the bicrystal with its guests, in our DFT code (296 atoms): 95 s on one H100.", "PBEsol single points of the grains' perfect crystals, in our DFT code (1 atoms): 12 s on one H200.", "RPBE single point of the bicrystal with its guests, in our DFT code (296 atoms): 108 s on one H100.", "RPBE single points of the grains' perfect crystals, in our DFT code (1 atoms): 12 s on one H200.", "r²SCAN single point of the bicrystal, in our DFT code (294 atoms): 154 s on one H200.", "PBEsol single point of the bicrystal, in our DFT code (294 atoms): 83 s on one H200.", "RPBE single point of the bicrystal, in our DFT code (294 atoms): 97 s on one H100.", "r²SCAN transmission in our DFT code (437 atoms): 33,316 s on 32 vCPUs (AMD EPYC).", "PBEsol transmission in our DFT code (437 atoms): 21,481 s on 32 vCPUs (AMD EPYC).", "LAK transmission in our DFT code, in which at least one calculation stopped for want of memory (437 atoms): 6,713 s on 32 vCPUs (Intel Xeon).", "LAK transmission in our DFT code (437 atoms): 1,060 s on one H100.", "r²SCAN transmission in our DFT code (436 atoms): 521 s on one H200.", "PBEsol transmission in our DFT code (436 atoms): 451 s on one H200.", "LAK transmission in our DFT code (436 atoms): 591 s on one H200.", "r²SCAN relaxation of the boundary with its guests taken out again, in our DFT code (294 atoms): 1,013 s on 32 vCPUs (Intel Xeon)."]}